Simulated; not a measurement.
{"formula": "Mg6SnBi2", "space_group": "Immm", "property": "band gap", "method": {"name": "HSE06, without phonons or spin–orbit coupling, but for the values that name the coupling", "program": "dft", "known_error": "In our tests HSE06 closed several narrow gaps, of up to 0.3 eV, and an optical one of 0.75 eV. A zero can also be false where the real crystal has a lower symmetry."}, "values": {"band_gap_eV": 0.0, "band_gap_with_spin_orbit_eV": 0.0}, "structure": {"cell": {"a": 5.311, "b": 6.687, "c": 14.041}, "sites": [["Mg", "4g", 0, 0.2236, 0], ["Mg", "8l", 0, 0.2336, 0.3393], ["Sn", "2b", 0, 0.5, 0.5], ["Bi", "4j", 0.5, 0, 0.3326]], "relaxed_in": "r²SCAN+rVV10", "starting_structure": "a calculated one from the Alexandria database"}, "ground_state": {"method": "r²SCAN+rVV10", "program": "dft", "energy_above_hull_meV_per_atom": 123, "band_gap_eV": 0.0, "band_gap_with_spin_orbit_eV": 0.0, "magnetic_order": "none"}, "notes_on_the_results": {"notes": ["When HSE06 is made self-consistent with spin–orbit coupling, there is still no gap."]}, "run_times": {"this_property": ["HSE06 single point with band energies (9 atoms, 75 k-points, bands at 9 k-points): 40 s on 16 vCPUs (Intel Xeon).", "r²SCAN+SOC single point with band energies (9 atoms, 120 k-points, with a search for the band edges over many further k-points): 51 s on 16 vCPUs (Intel Xeon).", "HSE06+SOC single point with band energies (9 atoms, 75 k-points, bands at 4 k-points): 5.2 min on 32 vCPUs (Intel Xeon).", "r²SCAN single point, 2 runs (9 atoms): 7 s (48 k-points) and 23 s (360 k-points) on 4 vCPUs (Intel Xeon).", "r²SCAN single point with band energies (9 atoms, 200 k-points, bands at 162 k-points): 6 s on 16 vCPUs (AMD EPYC).", "Together these used 3.2 vCPU-hours."]}}